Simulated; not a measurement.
{"formula": "C24H36N2O6", "space_group": "P-1", "property": "Bader charges", "method": {"name": "r²SCAN+rVV10, with Bader's analysis of the density", "program": "our DFT code", "known_error": "In our tests on over 100 crystals, our DFT code's and VASP's mean charges of an element differed by 0.01 e in the median, and by about 0.3 e at most, in perchlorates, where our DFT code's match a calculation with all the electrons."}, "notes": ["Sites are numbered by element in the order of the structure's list, and are given only where an element's atoms differ by 0.05 e or more.", "A Bader charge is not an oxidation state: in a salt it's usually smaller, and in an alloy it also counts how the atoms share the space.", "Our own script averages the atoms' charges, and gives any maximum of the density on a bond between two like atoms of a non-metal or metalloid to those atoms.", "The remaining notes are on the crystal's structure and ground state.", "In a crystal of molecules, the gap in r²SCAN+rVV10 was typically 35 to 45% narrower than by G₀W₀ in our tests."], "values": {"mean_charges_e": {"C": 0.15, "H": 0.18, "O": -1.28, "N": -1.19}, "charges_of_unlike_sites_e": {"C1": 0.03, "C2": 0.02, "C3": 0.3, "C4": -0.05, "C5": -0.04, "C6": -0.05, "C7": 1.71, "C8": 0.0, "C9": -0.04, "C10": -0.04, "C11": -0.04, "C12": -0.05, "H1": 0.64, "H2": 0.05, "H3": 0.0, "H4": 0.02, "H5": 0.0, "H6": 0.63, "H7": 0.04, "H8": 0.07, "H9": 0.06, "H10": 0.08, "H11": 0.52, "H12": -0.01, "H13": 0.51, "H14": 0.07, "H15": 0.5, "H16": 0.04, "H17": 0.03, "H18": 0.06}, "mean_basin_volumes_Å3": {"C": 9.6, "H": 5.2, "O": 17.2, "N": 13.3}}, "structure": {"cell": {"a": 7.156, "b": 7.995, "c": 9.695, "alpha": 97.84, "beta": 89.23, "gamma": 93.28}, "sites": [["C", "2i", 0.0058, 0.0355, 0.4311], ["C", "2i", 0.1483, 0.0392, 0.6697], ["C", "2i", 0.1335, 0.9616, 0.8037], ["C", "2i", 0.2537, 0.5296, 0.6523], ["C", "2i", 0.3071, 0.5256, 0.789], ["C", "2i", 0.2885, 0.6383, 0.4265], ["C", "2i", 0.2779, 0.7502, 0.1995], ["C", "2i", 0.3513, 0.6343, 0.568], ["C", "2i", 0.3535, 0.7463, 0.3405], ["C", "2i", 0.4617, 0.6248, 0.8435], ["C", "2i", 0.437, 0.2731, 0.2399], ["C", "2i", 0.508, 0.7322, 0.6245], ["H", "2i", -0.0103, 0.324, 0.9758], ["H", "2i", -0.0037, 0.9808, 0.8519], ["H", "2i", 0.0019, 0.8266, 0.5497], ["H", "2i", 0.1397, 0.1767, 0.6916], ["H", "2i", 0.1423, 0.0108, 0.3821], ["H", "2i", 0.1257, 0.417, 0.0906], ["H", "2i", 0.1334, 0.4514, 0.61], ["H", "2i", 0.1499, 0.8259, 0.7845], ["H", "2i", 0.1774, 0.5459, 0.388], ["H", "2i", 0.2273, 0.4462, 0.8533], ["H", "2i", 0.2311, 0.1525, 0.9575], ["H", "2i", 0.2847, 0.0139, 0.621], ["H", "2i", 0.2885, 0.9587, 0.9856], ["H", "2i", 0.314, 0.198, 0.1997], ["H", "2i", 0.408, 0.0565, 0.8666], ["H", "2i", 0.4101, 0.1891, 0.4394], ["H", "2i", 0.4631, 0.8424, 0.3727], ["H", "2i", 0.5036, 0.6223, 0.9501], ["O", "2i", 0.0926, 0.3061, 0.0387], ["O", "2i", 0.1506, 0.6424, 0.1532], ["O", "2i", 0.3452, 0.8683, 0.1348], ["N", "2i", 0.2756, 0.0368, 0.9086]], "relaxed_in": "r²SCAN+rVV10", "starting_structure": "a measured one from the Crystallography Open Database"}, "ground_state": {"method": "r²SCAN+rVV10", "program": "our DFT code", "energy_above_hull_meV_per_atom": 111, "magnetic_order": "none"}, "notes_on_the_results": {"notes": ["The remaining notes are on the crystal's structure and ground state.", "Its volume ends 8% smaller than in the measured structure from which it began. The calculation leaves out thermal and zero-point expansion."]}, "run_times": {"this_property": ["Our DFT code, r²SCAN+rVV10 single point with Bader charges (68 atoms, 72 k-points): 31 s on 16 vCPUs (AMD EPYC)."]}}